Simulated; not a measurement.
{"formula": "Nb3B3C", "space_group": "Cmcm", "property": "plasma frequency and Fermi velocity", "method": {"name": "r²SCAN", "program": "The DFT code and BoltzTraP2 26.3.1", "known_error": "In our tests on 28 metals, its plasma frequencies missed the measured ones by 13% in the median and were mostly too high, most of all in the magnets Fe and FeSn, at 1.7 and 2.6 times the measured."}, "notes": ["BoltzTraP2 interpolated the bands from 1661 irreducible k-points. The sums over the Fermi surface are at 300 K, without spin–orbit coupling. The plasma frequency is Drude's, unscreened. All electrons are taken to have one mean free path λ, which isn't calculated. Correlations that make electrons heavier are left out."], "caution": "Some of these results are doubtful; see the notes after them.", "structure": {"cell": {"a": 3.264, "b": 28.693, "c": 3.132}, "sites": [["Nb", "4c", 0, 0.0468, 0.25], ["Nb", "4c", 0, 0.7125, 0.25], ["Nb", "4c", 0, 0.862, 0.25], ["B", "4c", 0, 0.421, 0.25], ["B", "4c", 0, 0.4845, 0.25], ["B", "4c", 0, 0.6125, 0.25], ["C", "4c", 0, 0.7876, 0.25]], "relaxed_in": "r²SCAN", "starting_structure": "a measured one from the Crystallography Open Database"}, "values": {"plasma_frequency_eV": 3.97, "rms_fermi_velocity_1e5_m_per_s": 5.35, "resistivity_times_mean_free_path_1e-16_ohm_m2": 17.6, "lowest_plasma_frequency_eV": 2.47, "highest_plasma_frequency_eV": 4.56, "resistivity_times_mean_free_path_along_best_axis_1e-16_ohm_m2": 13.4, "resistivity_times_mean_free_path_along_worst_axis_1e-16_ohm_m2": 41.0}, "ground_state": {"method": "r²SCAN", "program": "dft", "energy_above_hull_meV_per_atom": 0, "magnetic_order": "none"}, "notes_on_the_results": {"notes": ["The plasma frequency is 4.56 eV along c, 4.52 along a and 2.47 along b, with a root mean square of 3.97.", "The resistivity times λ is 13.4 × 10⁻¹⁶ Ω m² along a, 14.0 along c and 41.0 along b, with a harmonic mean of 17.6.", "A check of the slopes at some points suggests that the interpolation makes the plasma frequency about 5% too low."]}, "run_times": {"this_property": ["r²SCAN single point with band energies, 8 runs (14 atoms, 288 k-points): from 7 s (bands at 320 k-points) to 35 s (bands at 830 k-points) on 16 vCPUs, summing to 2.1 min.", "BoltzTraP2, band interpolation and Boltzmann transport, 4 runs (14 atoms): from 3 s (6 bands, 115 irreducible k-points) to 17 s (7 bands, 1,661 irreducible k-points) on 4 vCPUs (AMD EPYC), summing to 31 s.", "Together these used 35 vCPU-minutes."]}}